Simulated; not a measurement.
{"formula": "Ti4V9Al11", "space_group": "Cmmm", "property": "altermagnetism and spin splitting", "method": {"name": "r²SCAN", "program": "dft", "known_error": "Its classing of a given order agreed with a second analysis for all 137 antiferromagnets in our tests, so it is as sure as the calculated order and structure."}, "notes": ["In the calculated order, spins are opposed in all of the V2–V3 pairs at 2.72 Å and in all of the V2–V2 pairs at 2.72 Å. An element's sites are numbered as they come in the structure. The real crystal's pattern can be another.", "The remaining notes are on the crystal's structure and ground state.", "r²SCAN's large moments on V made several metals' volumes over 5% too large in our tests."], "caution": "The crystal's structure or ground state is in some doubt; see the notes after the results.", "structure": {"cell": {"a": 16.348, "b": 16.269, "c": 2.722}, "sites": [["Ti", "8p", 0.0845, 0.1344, 0], ["V", "2a", 0, 0, 0], ["V", "8p", 0.0861, 0.3808, 0], ["V", "8p", 0.2521, 0.3759, 0], ["Al", "2c", 0.5, 0, 0.5], ["Al", "4h", 0.1527, 0, 0.5], ["Al", "4h", 0.3269, 0, 0.5], ["Al", "4j", 0, 0.26, 0.5], ["Al", "8q", 0.1681, 0.2557, 0.5]], "relaxed_in": "r²SCAN", "starting_structure": "a calculated one from the Alexandria database"}, "values": {"is_altermagnet": false, "largest_spin_moment_within_a_sphere_μB": 1.64, "best_other_order_less_best_altermagnet_meV_per_magnetic_atom": -93}, "ground_state": {"method": "r²SCAN", "program": "dft", "energy_above_hull_meV_per_atom": 93, "magnetic_order": "antiferromagnetic"}, "notes_on_the_results": {"notes": ["It isn't an altermagnet, since a translation takes one spin's atoms to the other's, which makes the two spins' bands the same at every k-point. Of the orders that were searched, the best altermagnet lies 93 meV per magnetic atom higher. That compares the best order of each sort on the structure and k-points of the search's rougher runs, and so leaves out what each gains by relaxing.", "The remaining notes are on the crystal's structure and ground state.", "Only some starts reach its moments, and DFT often gives such a metal moments that the real one lacks, so this one's may not be real."]}}